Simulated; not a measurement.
{"formula": "SrSn(AsO4)2", "space_group": "C2/m", "property": "dielectric response", "method": {"name": "r²SCAN perturbation theory, at 0 K", "program": "dft", "known_error": "In our tests against measurements, in r²SCAN, electronic permittivities of main-group and closed-shell compounds were typically 4% too high (65 crystals)."}, "notes": ["The indices and the reflectance, at normal incidence, hold well below the gap and above the vibrations, and the polarisability is by Clausius and Mossotti's relation. A single permittivity is a mean over directions, and the single index and the reflectance follow from the mean electronic permittivity. The principal indices are listed lowest first, and the birefringence is their spread.", "Tensors have x along a and y in the plane of a and b, and a Born tensor is that of the atom at its site's listed position, with a row for each direction of the field. An element's sites are numbered in the structure's order.", "The listed frequencies are harmonic, at Γ and transverse, with each degenerate set given once, and a negative one is imaginary. Stability away from Γ wasn't calculated.", "The values leave out spin–orbit coupling.", "The remaining notes are on the crystal's structure and ground state.", "The gap in r²SCAN is typically 20 to 30% too narrow, by our tests."], "caution": "Some of these results are doubtful; see the notes after them.", "structure": {"cell": {"a": 8.182, "b": 5.52, "c": 7.607, "beta": 93.35}, "sites": [["Sr", "2a", 0, 0, 0], ["Sn", "2c", 0, 0, 0.5], ["As", "4i", 0.3707, 0, 0.7181], ["O", "4i", 0.2455, 0, 0.5344], ["O", "4i", 0.2979, 0, 0.916], ["O", "8j", 0.0098, 0.2471, 0.296]], "relaxed_in": "r²SCAN", "starting_structure": "a calculated one, made by putting other elements into a structure from the Materials Project or the Crystallography Open Database and relaxing it with the learned potential PET-OMat"}, "values": {"static_permittivity": null, "electronic_permittivity": 3.06, "ionic_permittivity": null, "refractive_index": 1.75, "principal_refractive_indices": [1.731, 1.752, 1.765], "birefringence": 0.034, "reflectance_below_the_gap": 0.074, "electronic_polarisability_Å3_per_formula_unit": 16.7, "static_permittivity_tensor": null, "electronic_permittivity_tensor": [[3.02, 0, -0.03], [0, 3.12, 0], [-0.03, 0, 3.05]], "born_charges_e": [{"site": "Sr", "mean": 2.62, "tensor": [[2.47, 0, 0.1], [0, 2.38, 0], [-0.42, 0, 3.0]]}, {"site": "Sn", "mean": 4.27, "tensor": [[4.41, 0, -0.88], [0, 4.65, 0], [0.68, 0, 3.76]]}, {"site": "As", "mean": 3.51, "tensor": [[3.41, 0, 0.46], [0, 3.86, 0], [-0.34, 0, 3.26]]}, {"site": "O1", "mean": -1.68, "tensor": [[-2.34, 0, -0.77], [0, -1.17, 0], [-0.59, 0, -1.55]]}, {"site": "O2", "mean": -1.58, "tensor": [[-1.66, 0, 0.3], [0, -1.24, 0], [0.48, 0, -1.85]]}, {"site": "O3", "mean": -1.85, "tensor": [[-1.43, -0.72, 0.2], [-0.69, -2.48, 0.37], [0.16, 0.32, -1.62]]}], "infrared_active_frequencies_cm-1": [-33, 96, 120, 154, 180, 199, 227, 242, 311, 337, 344, 426, 459, 521, 766, 813, 887, 890], "permittivity_that_each_adds": null, "other_optical_frequencies_cm-1": [127, 129, 172, 172, 265, 309, 353, 382, 407, 434, 545, 751, 786, 885, 933], "highest_polar_longitudinal_frequency_cm-1": 949}, "ground_state": {"method": "r²SCAN", "program": "dft", "energy_above_hull_meV_per_atom": 15, "magnetic_order": "none"}, "notes_on_the_results": {"notes": ["The static permittivity is too unsure to count as a result. A vibration at Γ is imaginary, at 33i cm⁻¹, so in r²SCAN the crystal would distort, unless zero-point motion or heat holds it. The ions' response holds only at a minimum. Moving the atoms along the vibration at 33i cm⁻¹ would lower the space group to C2. From the electrons and the real vibrations alone, the static permittivity would be 8.62 along b, and from 6.48 to 7.68 in the plane of a and c, with a mean of 7.59. That leaves out a polar vibration that came out imaginary or at zero, so a real crystal's value may be far higher for a field along that vibration's dipole.", "The lowest optical vibration's kinetic energy is 56% Sr and 38% O, and the highest one's 79% O and 21% As.", "By site, the lowest vibration's kinetic energy is 56% Sr, 25% O2 and 10% O3.", "The structure's symmetry forbids piezoelectricity."]}, "run_times": {"this_property": ["r²SCAN DFPT Γ-point phonons, permittivity and Born charges with their ground state (12 atoms, 63 k-points, further k-points of its own for the field's response): 24 s on 16 vCPUs (AMD EPYC)."]}}